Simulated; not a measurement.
{"title": "Diffusion of Ni through W, by vacancies", "series": ["Guests in W, on the host's site", "Ni in elemental metals, on the host's site"], "method": "Plane-wave PAW DFT in our DFT code, in a neutral periodic cell of the ideal crystal, of fixed size, at 0 K, with no zero-point energy or spin–orbit coupling. The learned potential PET-OMat-S 1.0 proposed starting structures, and gives none of the values. r²SCAN relaxed them with quicker settings: a 2×2×2 k-mesh, a smearing of 0.2 eV, coarser grids, larger cores for a host's late metals, and plane waves that fade out around 390 eV. r²SCAN's energies are single points at those structures, on a 5×5×5 mesh (interpolated from a coarser one) with that cutoff at 510 eV and a search for lower electronic and magnetic states, and are extrapolated from a smearing of 0.1 eV to none. PBEsol, RPBE and optB86b-vdW gave single points on the coarse mesh, with spin only where r²SCAN has moments and with those structures stretched to each one's own lattice, and take r²SCAN's correction for the mesh.", "search": "The potential found 3 forms and tried 17 paths between them. r²SCAN then made 4 relaxations, screened the saddles that could matter by single points, and made 3 climbing-image elastic bands, from bent starts. No saddle's vibrations were calculated. The search allows one vacancy, within 5.0 Å of the guest, and at most one host atom on a wrong site, so it leaves out clusters of vacancies. This is diffusion through the perfect lattice, while in a real film grain boundaries are often much faster.", "definitions": "The migration barrier is the highest saddle of the lowest path found on which the guest can travel without end, over the defect's lowest form. The pair has to travel as a whole, so the vacancy must also get round the guest, or leave it and come back. A binding energy is positive where the two attract. The activation energies are the highest saddle over the lone guest on its site, with and without the cost of making the vacancy, and hold at low temperature while few guests are paired. But where a vacancy costs less than the binding energy, most guests on these sites are paired in equilibrium, so the one with equilibrium vacancies counts from the pair, and equals the migration barrier. Clusters aren't allowed for. A guest that prefers another sort of site has to pay that difference too. A removed host atom joins the host. A relaxation volume is by how much the defect would swell a free crystal, and directions are on the conventional cell's three axes.", "known_errors": "Against measurements, the main method's activation energies were 7% off on average (0.23 eV, and at worst 32% too low, for Pt in Pt) for self-diffusion in 9 metals, and 6% off on average (0.22 eV, and at worst 17% too high, for Al in Zr) for 14 solutes in Ni, W, Ti and Zr. Differences between guests in one host were off by 0.28 eV, which is 74% of their mean size, and 10 of the 11 over 0.3 eV had the right sign. That misses our mark for the differences. The barrier wasn't checked apart from the other terms. In tests, a final mesh 1.6 times as dense moved 9 barriers by 0.01 eV on average (0.4% of their size, and 0.03 eV at most), and 21 vacancies' formation energies by 0.03 eV on average (1.4% of their size, and 0.13 eV at most). Cells of twice the size moved 14 barriers by 0.09 eV on average (3.0% of their size, and 0.39 eV at most), and 12 vacancies' formation energies by 0.07 eV on average (2.3% of their size, and 0.29 eV at most). VASP in our DFT code's place moved 7 barriers by 0.01 eV on average (0.3% of their size, and 0.02 eV at most), and 4 vacancies' formation energies by 0.01 eV on average (0.3% of their size, and 0.02 eV at most). The search can miss a lower path or form. Of 53 routes that a test searched again, twice as hard and with other potentials, 4 ended with a saddle or a resting form over 0.1 eV lower, and 2 with one that much higher, by up to 23% of the barrier. Binding energies are less sure in proportion. The denser mesh moved 7 of them by 0.03 eV on average (9% of their size, and 0.06 eV at most), and the larger cells moved 10 by 0.04 eV (10%, and 0.14 eV at most).", "host": {"name": "W", "structure": "body-centred cubic", "space_group": "Im-3m (229)", "r²SCAN lattice constants, Å": [3.169, 3.169, 3.169], "r²SCAN bulk modulus, GPa": 319, "supercell": "108 sites, at least 13.44 Å from their images"}, "values": {"migration barrier, eV": {"r²SCAN": 1.76, "PBEsol": 1.61, "RPBE": 1.57, "optB86b-vdW": 1.59}, "vacancy's formation energy, eV": {"r²SCAN": 3.61, "PBEsol": 3.42, "RPBE": 3.24, "optB86b-vdW": 3.28}, "activation energy with equilibrium vacancies, eV": {"r²SCAN": 5.1, "PBEsol": 4.78, "RPBE": 4.57, "optB86b-vdW": 4.65}, "binding energy of the lowest pair, eV": {"r²SCAN": 0.27, "PBEsol": 0.24, "RPBE": 0.25, "optB86b-vdW": 0.22}, "activation energy at a fixed concentration of vacancies, eV": {"r²SCAN": 1.5, "PBEsol": 1.37, "RPBE": 1.32, "optB86b-vdW": 1.37}, "r²SCAN binding energy of a pair 4.48 Å apart, partly with the quicker settings, eV": -0.08, "the path's highest hop that moves the guest": {"in which": "the guest moves 2.69 Å", "its top over the lowest pair, eV": {"r²SCAN": 0.83, "PBEsol": 0.67, "RPBE": 0.69, "optB86b-vdW": 0.62}}, "directions": "That barrier is for travel in all three dimensions.", "agreement": "r²SCAN, PBEsol, RPBE and optB86b-vdW put the migration barrier from 1.57 to 1.76 eV, a spread of 11% of r²SCAN's value."}, "rates": {"about": "Each is log₁₀ of a rate in s⁻¹, as ν exp(−E/kT) with that functional's energy. ν is 2.5 THz, the frequency in a sine-shaped well of the limiting hop's r²SCAN height, length and mass. That leaves out the entropy and the number of equivalent hops, which can add two or more decades, and an error of 0.1 eV is 0.75 decades at 400 °C.", "one pair's passages over the highest saddle": {"100 °C": {"r²SCAN": -11.4, "PBEsol": -9.4, "RPBE": -8.9, "optB86b-vdW": -9.1}, "400 °C": {"r²SCAN": -0.8, "PBEsol": 0.3, "RPBE": 0.6, "optB86b-vdW": 0.5}, "800 °C": {"r²SCAN": 4.1, "PBEsol": 4.8, "RPBE": 5.0, "optB86b-vdW": 4.9}}, "one guest atom's, with equilibrium vacancies": {"100 °C": {"r²SCAN": -56.5, "PBEsol": -52.2, "RPBE": -49.3, "optB86b-vdW": -50.4}, "400 °C": {"r²SCAN": -25.8, "PBEsol": -23.4, "RPBE": -21.8, "optB86b-vdW": -22.4}, "800 °C": {"r²SCAN": -11.6, "PBEsol": -10.1, "RPBE": -9.0, "optB86b-vdW": -9.4}}}, "the lowest form, in r²SCAN": {"form": "The guest is on a site of W, 0.03 Å from its centre. Empty site: W (2.7 Å from the guest).", "guest's nearest atoms' distances, Å": {"W": [2.72, 2.72, 2.72, 2.73, 2.73, 2.73, 2.76, 3.08, 3.1, 3.1, 3.14, 3.14, 3.16]}, "guest's Bader charge, e": -0.33, "guest's Bader volume, Å³": 13.5, "guest's moment, μB": 0.0, "relaxation volume, Å³": -9.2, "atoms around the guest (x y z from it, Å)": "W -1.56 1.58 -1.57; W -1.56 -1.57 1.58; W -1.56 1.58 1.58; W 1.59 -1.57 -1.57; W 1.59 1.57 -1.57; W 1.59 -1.57 1.57; W 1.60 1.59 1.59; W -3.08 -0.02 -0.02; W 0.00 -3.10 -0.02; W 0.00 -0.02 -3.10; W 0.03 3.14 0.01; W 0.03 0.01 3.14; W 3.16 0.01 0.01"}, "the highest saddle, in r²SCAN": {"on a hop in which": "an atom of W moves 2.64 Å", "that atom's nearest atoms' distances, Å": {"W": [2.6, 2.61, 2.73, 2.73, 2.75, 3.11, 3.3, 3.3], "Ni": [2.61]}, "guest's nearest atoms' distances, Å": {"W": [2.61, 2.63, 2.69, 2.7, 2.78, 2.78, 2.8, 2.81, 3.0, 3.01, 3.08, 3.21, 3.23]}, "guest's Bader charge, e": -0.4, "guest's Bader volume, Å³": 12.8, "guest's moment, μB": 0.0, "relaxation volume, Å³": -9.2, "atoms around the guest (x y z from it, Å)": "W -0.53 -0.52 -2.50; W -1.52 -1.51 1.52; W 1.64 -1.51 1.51; W -1.51 1.65 1.51; W 1.64 1.66 1.51; W 1.58 1.59 -1.64; W 1.70 -1.52 -1.62; W -1.53 1.72 -1.62; W 0.04 -3.00 -0.11; W -3.00 0.05 -0.11; W 0.07 0.08 3.07; W 3.21 0.09 -0.06; W 0.08 3.22 -0.05"}, "path": {"about": "Energies here are r²SCAN's with the quicker settings, over form A, which is the lowest with the final ones. These hops can be repeated without end, and each round advances the guest by 1.58 Å along [1 0 0] on average.", "forms": {"A": {"energy, eV": 0.0, "form": "The guest is on a site of W, 0.03 Å from its centre. Empty site: W (2.7 Å from the guest)."}, "B": {"energy, eV": 0.41, "form": "The guest is on a site of W, 0.07 Å from its centre. Empty site: W (3.1 Å from the guest)."}}, "hops": [{"from": "A", "to": "B", "in which": "an atom of W moves 2.64 Å", "top, eV": 1.72}, {"from": "B", "to": "A", "in which": "an atom of W moves 2.64 Å", "top, eV": 1.72}, {"from": "A", "to": "A", "in which": "the guest moves 2.69 Å", "top, eV": 0.77}]}, "run_times": ["r²SCAN relaxation of the perfect supercell, in our DFT code (108 atoms): 88 s on 16 vCPUs (AMD EPYC).", "r²SCAN single points at the full cutoff, on the fine mesh with a search for lower electronic states, and on the coarse mesh, in our DFT code, 4 runs (107 to 108 atoms): 466 to 632 s each on 32 vCPUs (AMD EPYC).", "single points in PBEsol, RPBE, optB86b-vdW, in our DFT code, 4 runs (107 to 108 atoms): 241 to 3,001 s each on 8 vCPUs (AMD EPYC).", "relaxations of a reference crystal or molecule in each functional, in our DFT code, 4 runs (1 atoms): 7 to 18 s each on 8 vCPUs (AMD EPYC).", "a search for forms and paths with the learned potential PET-OMat-S 1.0, which only proposes structures (107 atoms): 197 s on 8 vCPUs (AMD EPYC).", "a stretch of the search for the lowest path, which is many r²SCAN relaxations and elastic bands, in our DFT code, 2 runs (107 atoms): 1,651 to 3,683 s each on 16 vCPUs (AMD EPYC).", "r²SCAN single points at the full cutoff, on the fine mesh with a search for lower electronic states, and on the coarse mesh, in our DFT code, 2 runs (107 atoms): 1,134 to 2,004 s each on 16 vCPUs (AMD EPYC).", "a search for single sites' forms with the learned potential PET-OMat-S 1.0, which only proposes structures, 2 runs (107 to 108 atoms): 94 to 96 s each on 4 vCPUs (AMD EPYC).", "r²SCAN relaxations of one site, in our DFT code, 2 runs (107 to 108 atoms): 191 to 335 s each on 8 vCPUs (AMD EPYC)."]}